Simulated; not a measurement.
{"series": "SiH*, on the clean faces of conductors", "what_changes": "the face", "about": "These values are gathered from the members' own records, and the series may have further members that aren't given here. A pair of members is compared in the methods that have both. The methods disagree on it if two put it in opposite orders, each by more than any stated margin, and it's otherwise too close to tell if one is within that margin. Signs are counted likewise. A percentage is null where the mean size is within the margin. Agreement between methods doesn't show that they're right.", "quantities": [{"quantity": "the energy of SiH4(g) → SiH* + 1.5 H2(g), in eV", "methods_and_checks": ["Plane-wave PAW DFT. rev-vdW-DF2 made the structures and vibrations, from starts that learned potentials proposed, and r²SCAN+rVV10, optB88-vdW and RPBE are single points on those structures. optB88-vdW is close kin to rev-vdW-DF2, so their agreement shows little, and RPBE has no dispersion, so it binds large fragments too weakly. A star marks what is adsorbed. Each fragment is alone in its cell on a clean face, where a film that grows is crowded and rough. Energies are electronic, with no zero-point energy unless they say so. Against 9 binding energies of H, O and small molecules on Ru, Rh and Ir, derived from measurements, the mean absolute error was 0.33 eV (29% of the mean size) in rev-vdW-DF2, 0.49 (43%) in r²SCAN+rVV10, 0.33 (29%) in optB88-vdW and 0.29 (25%) in RPBE. In rev-vdW-DF2, all of them were too strong. RPBE's error is mostly that of NH₃ and two alkanes, which it binds too weakly or not at all. In rev-vdW-DF2, 7 differences between them of over 0.2 eV (0.61 on average) were 25% off, and 100% had the right sign. So rev-vdW-DF2 missed our pass mark (0.2 eV and 25%, with differences under 50% off and 85% right in sign). Trends between faces are barely tested. No measured case had a halogen, a precursor or a large ligand, or was on Mo or a compound."], "members": [{"member": "C49-TiSi₂(021)", "rev-vdW-DF2": -0.66, "r²SCAN+rVV10": -0.69, "optB88-vdW": -0.49, "RPBE": -0.37}, {"member": "C54-TiSi₂(111)", "rev-vdW-DF2": -0.17, "r²SCAN+rVV10": -0.06, "optB88-vdW": 0.01, "RPBE": 0.19}, {"member": "C54-TiSi₂(131)", "rev-vdW-DF2": -1.02, "r²SCAN+rVV10": -1.02, "optB88-vdW": -0.89, "RPBE": -0.66}, {"member": "Co(0001)", "rev-vdW-DF2": -0.99, "r²SCAN+rVV10": -0.73, "optB88-vdW": -0.88, "RPBE": -0.52}, {"member": "CoSi(100)", "rev-vdW-DF2": -0.48, "r²SCAN+rVV10": -0.5, "optB88-vdW": -0.3, "RPBE": -0.12}, {"member": "CoSi₂(110)", "rev-vdW-DF2": -0.84, "r²SCAN+rVV10": -1.08, "optB88-vdW": -0.62, "RPBE": -0.63}, {"member": "CoSi₂(111)", "rev-vdW-DF2": -0.69, "r²SCAN+rVV10": -1.0, "optB88-vdW": -0.46, "RPBE": -0.57}, {"member": "CsCl-type RuSi(110)", "rev-vdW-DF2": -0.48, "r²SCAN+rVV10": -0.48, "optB88-vdW": -0.33, "RPBE": -0.09}, {"member": "Cu(111)", "rev-vdW-DF2": -0.07, "r²SCAN+rVV10": -0.2, "optB88-vdW": 0.03, "RPBE": 0.3}, {"member": "HfSi(210)", "rev-vdW-DF2": -0.22, "r²SCAN+rVV10": -0.1, "optB88-vdW": -0.14, "RPBE": 0.16}, {"member": "Ir(100)", "rev-vdW-DF2": -2.98, "r²SCAN+rVV10": -3.31, "optB88-vdW": -2.81, "RPBE": -2.58}, {"member": "Ir(111)", "rev-vdW-DF2": -2.11, "r²SCAN+rVV10": -2.34, "optB88-vdW": -1.98, "RPBE": -1.68}, {"member": "Ir(211)", "rev-vdW-DF2": -2.87, "r²SCAN+rVV10": -3.22, "optB88-vdW": -2.65, "RPBE": -2.41}, {"member": "IrSi(011)", "rev-vdW-DF2": -0.96, "r²SCAN+rVV10": -1.04, "optB88-vdW": -0.81, "RPBE": -0.72}, {"member": "MnP-type RhSi(011)", "rev-vdW-DF2": -0.63, "r²SCAN+rVV10": -0.62, "optB88-vdW": -0.51, "RPBE": -0.37}, {"member": "Mo(110)", "rev-vdW-DF2": -1.5, "r²SCAN+rVV10": -1.63, "optB88-vdW": -1.39, "RPBE": -1.2}, {"member": "Mo(111)", "rev-vdW-DF2": -2.01, "r²SCAN+rVV10": -2.24, "optB88-vdW": -1.82, "RPBE": -1.69}, {"member": "Mo(321)", "note": "In DFT 2 of its 6 starts didn't stay whole, and the lowest of those became H* + Si*, so this minimum may be a high and short-lived one, whose energy is no guide to how strongly the face binds it.", "rev-vdW-DF2": -1.89, "r²SCAN+rVV10": -2.05, "optB88-vdW": -1.69, "RPBE": -1.49}, {"member": "Mo₃Si(110)", "note": "In DFT 1 of its 4 starts didn't stay whole, and the lowest of those became H* + Si*, so this minimum may be a high and short-lived one, whose energy is no guide to how strongly the face binds it.", "rev-vdW-DF2": -0.68, "r²SCAN+rVV10": -0.7, "optB88-vdW": -0.55, "RPBE": -0.39}, {"member": "Mo₅Si₃(110)", "rev-vdW-DF2": -0.55, "r²SCAN+rVV10": -0.55, "optB88-vdW": -0.45, "RPBE": -0.2}, {"member": "NbSi₂(10-12)", "rev-vdW-DF2": -0.79, "r²SCAN+rVV10": -0.78, "optB88-vdW": -0.62, "RPBE": -0.47}, {"member": "Ni(111)", "rev-vdW-DF2": -1.22, "r²SCAN+rVV10": -1.13, "optB88-vdW": -1.12, "RPBE": -0.75}, {"member": "NiSi(010)", "rev-vdW-DF2": -0.85, "r²SCAN+rVV10": -0.91, "optB88-vdW": -0.73, "RPBE": -0.57}, {"member": "NiSi(111)", "rev-vdW-DF2": -1.02, "r²SCAN+rVV10": -1.21, "optB88-vdW": -0.86, "RPBE": -0.75}, {"member": "NiSi₂(111)", "rev-vdW-DF2": -0.13, "r²SCAN+rVV10": -0.1, "optB88-vdW": -0.07, "RPBE": 0.13}, {"member": "Pt(111)", "rev-vdW-DF2": -2.29, "r²SCAN+rVV10": -2.57, "optB88-vdW": -2.17, "RPBE": -1.81}, {"member": "PtSi(011)", "rev-vdW-DF2": -0.28, "r²SCAN+rVV10": -0.24, "optB88-vdW": -0.19, "RPBE": 0.08}, {"member": "Rh(100)", "rev-vdW-DF2": -2.55, "r²SCAN+rVV10": -2.79, "optB88-vdW": -2.4, "RPBE": -2.11}, {"member": "Rh(111)", "rev-vdW-DF2": -1.85, "r²SCAN+rVV10": -2.01, "optB88-vdW": -1.73, "RPBE": -1.4}, {"member": "Rh(211)", "rev-vdW-DF2": -2.67, "r²SCAN+rVV10": -2.93, "optB88-vdW": -2.48, "RPBE": -2.18}, {"member": "Ru(0001)", "rev-vdW-DF2": -1.64, "r²SCAN+rVV10": -1.77, "optB88-vdW": -1.51, "RPBE": -1.22}, {"member": "Ru(10-11)", "rev-vdW-DF2": -2.4, "r²SCAN+rVV10": -2.6, "optB88-vdW": -2.24, "RPBE": -1.97}, {"member": "Ru(10-15)", "rev-vdW-DF2": -2.53, "r²SCAN+rVV10": -2.76, "optB88-vdW": -2.31, "RPBE": -2.06}, {"member": "ScSi(010)", "rev-vdW-DF2": -0.84, "r²SCAN+rVV10": -0.85, "optB88-vdW": -0.78, "RPBE": -0.56}, {"member": "TaSi₂(10-12)", "rev-vdW-DF2": -0.72, "r²SCAN+rVV10": -0.73, "optB88-vdW": -0.55, "RPBE": -0.39}, {"member": "TiSi(210)", "rev-vdW-DF2": -0.16, "r²SCAN+rVV10": -0.03, "optB88-vdW": -0.06, "RPBE": 0.24}, {"member": "Ti₅Si₃(0001)", "note": "It has no spin in r²SCAN+rVV10, which would make the slab a stronger magnet. Its energy includes rev-vdW-DF2's change with spin less the clean slab's, of -0.01 eV. It had the program's warning on its electronic state: unconfirmed state.", "rev-vdW-DF2": -0.92, "r²SCAN+rVV10": -0.85, "optB88-vdW": -0.8, "RPBE": -0.44}, {"member": "W(110)", "rev-vdW-DF2": -1.68, "r²SCAN+rVV10": -1.9, "optB88-vdW": -1.54, "RPBE": -1.4}, {"member": "ZrSi₂(021)", "rev-vdW-DF2": -0.77, "r²SCAN+rVV10": -0.86, "optB88-vdW": -0.65, "RPBE": -0.48}, {"member": "hexagonal MoSi₂(10-11)", "rev-vdW-DF2": -0.89, "r²SCAN+rVV10": -0.91, "optB88-vdW": -0.71, "RPBE": -0.58}, {"member": "tetragonal MoSi₂(110)", "rev-vdW-DF2": -0.74, "r²SCAN+rVV10": -0.78, "optB88-vdW": -0.62, "RPBE": -0.41}, {"member": "tetragonal MoSi₂(112)", "note": "It moves distant atoms of the slab by up to 0.42 Å, so its energy may include a change of the face itself.", "rev-vdW-DF2": -0.31, "r²SCAN+rVV10": -0.36, "optB88-vdW": -0.14, "RPBE": -0.02}, {"member": "tetragonal WSi₂(112)", "rev-vdW-DF2": -0.31, "r²SCAN+rVV10": -0.36, "optB88-vdW": -0.22, "RPBE": 0.01}, {"member": "δ-Ni₂Si(100)", "rev-vdW-DF2": -0.93, "r²SCAN+rVV10": -1.07, "optB88-vdW": -0.76, "RPBE": -0.64}], "agreement": {"margin": 0.05, "all methods but RPBE": {"on_each_member's_sign": {"agree": 41, "disagree": 0, "too_close_to_tell": 3}, "on_each_pair's_order": {"agree": 848, "disagree": 31, "too_close_to_tell": 67}}, "all methods": {"on_each_member's_sign": {"agree": 36, "disagree": 6, "too_close_to_tell": 2}, "on_each_pair's_order": {"agree": 836, "disagree": 33, "too_close_to_tell": 77}}, "r²SCAN+rVV10 against rev-vdW-DF2": {"on_each_member's_sign": {"agree": 43, "disagree": 0, "too_close_to_tell": 1}, "on_each_pair's_order": {"agree": 860, "disagree": 22, "too_close_to_tell": 64}, "mean_difference": -0.0857, "mean_absolute_difference_as_percent_of_the_mean_size": 11.0, "mean_absolute_difference_in_changes_between_members_as_percent_of_their_mean_size": 17.3}, "optB88-vdW against rev-vdW-DF2": {"on_each_member's_sign": {"agree": 42, "disagree": 0, "too_close_to_tell": 2}, "on_each_pair's_order": {"agree": 891, "disagree": 0, "too_close_to_tell": 55}, "mean_difference": 0.143, "mean_absolute_difference_as_percent_of_the_mean_size": 12.5, "mean_absolute_difference_in_changes_between_members_as_percent_of_their_mean_size": 5.4}, "RPBE against rev-vdW-DF2": {"on_each_member's_sign": {"agree": 36, "disagree": 6, "too_close_to_tell": 2}, "on_each_pair's_order": {"agree": 866, "disagree": 10, "too_close_to_tell": 70}, "mean_difference": 0.352, "mean_absolute_difference_as_percent_of_the_mean_size": 30.8, "mean_absolute_difference_in_changes_between_members_as_percent_of_their_mean_size": 10.4}}}]}